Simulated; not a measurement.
{"formula": "C2H12Br4HgN6", "space_group": "C2/c", "property": "orbital make-up of the electronic states", "method": {"name": "r²SCAN+rVV10, with Löwdin's projections of the states", "program": "our DFT code", "known_error": "In our tests on 61 crystals, our DFT code and VASP agreed within 0.05 eV on a centre and 1 point on a share nine times in ten, but another choice of orbitals often changes a share by 10 to 60% of itself, and typically moves a centre by 0.1 eV, or by 0.3 for an early metal's d and 0.7 for a metal's p."}, "notes": ["Our DFT code projects the states on free atoms' orbitals, made orthogonal by Löwdin's method, and our own script averages over energy, so counts and shares are approximate.", "A shell's centre is the mean energy of the middle 80% of its filled states, over all its element's atoms, and its marks are the means around their 10% and 90% points. Its count includes its share of the bonds, so a formally empty shell has one too.", "Energies are from the valence-band top, and states are counted down to −12 eV, or −17 for Hg 5d. A shell may have gaps between its marks, so its centre is a mean and needn't be a level. Weight in a distant band can pull a mark far out, and the centre too.", "The shares of the highest filled and the lowest empty state are means over any states that are degenerate with them. Those within 0.3 eV can differ, since a flatter band nearby can outweigh that state.", "These states are calculated without spin–orbit coupling, which would split Br 4p and Hg 5d.", "The remaining notes are on the crystal's structure and ground state.", "In a crystal of molecules, the gap in r²SCAN+rVV10 was typically 35 to 45% narrower than by G₀W₀ in our tests."], "caution": "Some of these results are doubtful; see the notes after them.", "values": {"filled_shells": {"Hg 5d": {"electrons_per_atom": 10.0, "centre_eV": -5.28, "lower_mark_eV": -5.5, "upper_mark_eV": -4.0}, "C 2p": {"electrons_per_atom": 1.8, "centre_eV": -6.65, "lower_mark_eV": -9.2, "upper_mark_eV": -5.0}, "N 2p": {"electrons_per_atom": 4.2, "centre_eV": -5.49, "lower_mark_eV": -9.8, "upper_mark_eV": -0.8}, "H 1s": {"electrons_per_atom": 0.5, "centre_eV": -7.67, "lower_mark_eV": -10.6, "upper_mark_eV": -6.3}, "Br 4p": {"electrons_per_atom": 5.6, "centre_eV": -0.92, "lower_mark_eV": -2.7, "upper_mark_eV": -0.2}}, "shares_within_0.3_eV_of_the_valence_band_top_percent": {"Br 4p": 88, "N 2p": 6, "Hg 5d": 5, "the rest": 1}, "shares_within_0.3_eV_of_the_conduction_band_bottom_percent": {"Br 4p": 36, "H 1s": 4, "N 2p": 1, "the rest": 59}, "shares_of_the_highest_filled_state_percent": {"Br 4p": 91, "Hg 5d": 5, "N 2p": 2, "the rest": 1}, "shares_of_the_lowest_empty_state_percent": {"Br 4p": 33, "H 1s": 7, "the rest": 59}}, "structure": {"cell": {"a": 10.038, "b": 11.022, "c": 13.017, "beta": 112.59}, "sites": [["Hg", "4e", 0, 0.2042, 0.25], ["C", "8f", 0.0573, 0.3236, 0.8989], ["N", "8f", 0.0482, 0.3768, 0.5796], ["N", "8f", 0.0811, 0.2055, 0.9165], ["N", "8f", 0.1424, 0.3887, 0.863], ["H", "8f", 0.013, 0.1539, 0.9386], ["H", "8f", 0.0788, 0.4627, 0.606], ["H", "8f", 0.1192, 0.3255, 0.5607], ["H", "8f", 0.1301, 0.479, 0.8501], ["H", "8f", 0.1528, 0.163, 0.8915], ["H", "8f", 0.2222, 0.3471, 0.8472], ["Br", "8f", 0.1241, 0.0999, 0.4408], ["Br", "8f", 0.1961, 0.359, 0.2258]], "relaxed_in": "r²SCAN+rVV10", "starting_structure": "a measured one from the Crystallography Open Database"}, "ground_state": {"method": "r²SCAN+rVV10", "program": "our DFT code", "energy_above_hull_meV_per_atom": 37, "magnetic_order": "none"}, "notes_on_the_results": {"notes": ["What a shell has below the lowest energy that is counted, as in the 2s bands of N, O and F, is left out, so its count can be short. That limit may run through a band here, so the marks and centres of H 1s may depend on it.", "The rest of the states lies in shells that aren't named, such as most elements' outer s, or in no orbital, as between the atoms. At the conduction-band bottom it is so large that the named shells are a poor description. Most metals' empty p shells aren't projected on, so their neighbours' counts and shares take in part of that weight."]}, "run_times": {"this_property": ["Our DFT code, r²SCAN+rVV10 single point with density of states (50 atoms, 48 k-points, 320-point k-mesh for the density of states): 77 s on 16 vCPUs (AMD EPYC)."]}}